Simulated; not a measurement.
{"material": "amorphous Al₂Ti₂O₇ on Ge", "family": "amorphous insulators on silicon, germanium and other cubic channels", "design": {"channel": "Ge", "host": "Ti", "guest": "Al", "share": 0.5, "nitrogen": 0}, "what": "one cell of amorphous Al₂Ti₂O₇", "formula": "Al20Ti20O70", "method": "Quenched from the melt with the learned potential PET-MAD, which also gave the vibrations, and relaxed with its cell in r²SCAN (our DFT code). The gap with vibrations is from one snapshot, so its difference from the gap at rest is noisy. A gap is at Γ. It passes over one filled level for every 20 anions, and up to as many empty ones that are spread over fewer than ten atoms. The optical permittivity is from r²SCAN in VASP.", "check_against_measurements": {"summary": "This method failed its check, against internal photoemission from one group on 12 channels and photoemission from seven groups on silicon. Between channels, a change in the insulator's conduction edge over the channel's valence edge was 0.68 eV off (root mean square), where 0.5 was allowed and predicting no change gives 0.70. A change of insulator was 0.69 eV off for electrons, against 0.64, and 0.87 for holes, against 0.92. Without silica, both were about twice as far off as predicting no change. Against internal photoemission, the conduction edges of insulators other than silica lay 0.5 eV too low on silicon, on average, and 0.5 eV too high on germanium. Barriers for holes were 0.7 eV too high on average, and Al₂O₃'s and HfO₂'s on silicon 0.9 to 2.3 eV too high. Nine of the alloy channels weren't compared, SiGe among them. The channel's gap, which the barrier for electrons subtracts, is unchecked, as are the density, the permittivity and the bonds.", "properties": {}}, "caveats": ["By our own rule, a cell is partly crystallised if its cations' strongest Bragg peak is over half a perfect crystal's. Glassy ones have 0.15 to 0.4 of it, and some lie between.", "The hybrid's gaps of these glasses can miss those of real films by about 2 eV either way. Silica's is 9.9 eV against a measured 8.9 (Afanas'ev and Stesmans, 2000)."], "quench_ps": 13.8, "partly_crystallised": false, "density_g_cm3": 3.217, "optical_permittivity_zz": 3.78, "gap_ev": {"r2scan": 3.376, "hse06": 4.623, "dielectric_dependent_pbe0": 5.538, "dielectric_dependent_pbe0_with_vibrations": 5.494}, "cations": {"Al": {"anions_around": 4.65, "median_bond_angstrom": 1.811}, "Ti": {"anions_around": 5.5, "median_bond_angstrom": 1.93}}, "largest_force_left_ev_angstrom": 0.046, "structure_from_learned_potential": {"lattice_angstrom": [[11.11, 0.0, 0.0], [0.0, 11.11, 0.0], [0.0, 0.0, 11.11]], "sites_fractional": [["Al", 0.1509, 0.857, 0.3113], ["O", 0.717, 0.4175, 0.3246], ["O", 0.6133, 0.6714, 0.8732], ["Ti", 0.6741, 0.5196, 0.9481], ["O", 0.8441, 0.792, 0.0443], ["Ti", 0.4584, 0.002, 0.9247], ["O", 0.5219, 0.803, 0.2134], ["O", 0.4964, 0.7875, 0.464], ["Ti", 0.8454, 0.0978, 0.5566], ["O", 0.5229, 0.4033, 0.4875], ["O", 0.9288, 0.35, 0.3926], ["O", 0.2917, 0.7672, 0.1028], ["O", 0.2007, 0.2046, 0.3569], ["Ti", 0.6702, 0.3936, 0.5874], ["O", 0.7683, 0.4447, 0.0784], ["Al", 0.9142, 0.8692, 0.9022], ["O", 0.303, 0.8673, 0.587], ["Ti", 0.2951, 0.2766, 0.6887], ["O", 0.253, 0.1256, 0.592], ["O", 0.5591, 0.3339, 0.1601], ["Ti", 0.3855, 0.8751, 0.1691], ["O", 0.5704, 0.575, 0.3042], ["O", 0.7727, 0.2597, 0.5269], ["Ti", 0.7368, 0.5531, 0.2159], ["O", 0.4252, 0.2018, 0.7528], ["Al", 0.9997, 0.4567, 0.2976], ["O", 0.3225, 0.9695, 0.0165], ["Al", 0.2112, 0.8517, 0.9943], ["O", 0.0381, 0.5368, 0.8066], ["Ti", 0.3987, 0.304, 0.0874], ["O", 0.9244, 0.8015, 0.3766], ["O", 0.0169, 0.3338, 0.9482], ["Ti", 0.9464, 0.3407, 0.5674], ["Al", 0.0296, 0.0003, 0.1096], ["Ti", 0.6016, 0.694, 0.7142], ["O", 0.5892, 0.3807, 0.9318], ["Al", 0.932, 0.9635, 0.372], ["Al", 0.2145, 0.3634, 0.3086], ["O", 0.9088, 0.5703, 0.2362], ["O", 0.0586, 0.9003, 0.9887], ["O", 0.7974, 0.5254, 0.8445], ["O", 0.9127, 0.0327, 0.8505], ["Al", 0.4291, 0.5414, 0.5938], ["O", 0.7531, 0.867, 0.8638], ["O", 0.4737, 0.1715, 0.9856], ["Ti", 0.5623, 0.2311, 0.8433], ["Al", 0.3355, 0.7714, 0.4594], ["O", 0.0067, 0.1438, 0.0537], ["O", 0.9318, 0.2768, 0.7488], ["O", 0.1904, 0.2931, 0.8025], ["Al", 0.6836, 0.9588, 0.7595], ["Al", 0.6801, 0.7819, 0.9873], ["O", 0.0722, 0.7645, 0.2031], ["Al", 0.1068, 0.6782, 0.7977], ["O", 0.912, 0.9377, 0.5527], ["O", 0.5984, 0.0676, 0.8307], ["Al", 0.1369, 0.1176, 0.4806], ["O", 0.8408, 0.0948, 0.3937], ["O", 0.7774, 0.704, 0.6742], ["O", 0.0907, 0.9845, 0.4047], ["O", 0.0055, 0.1727, 0.5516], ["Ti", 0.7055, 0.291, 0.0853], ["Ti", 0.5996, 0.7381, 0.3384], ["O", 0.9694, 0.7537, 0.8033], ["O", 0.3332, 0.6107, 0.4862], ["O", 0.7931, 0.2278, 0.1976], ["O", 0.6358, 0.3108, 0.7127], ["O", 0.7106, 0.0246, 0.6175], ["Ti", 0.1456, 0.6088, 0.5163], ["Al", 0.5994, 0.9092, 0.5249], ["O", 0.3684, 0.3728, 0.2717], ["O", 0.0925, 0.3723, 0.1979], ["O", 0.342, 0.4212, 0.6447], ["O", 0.4042, 0.0657, 0.2474], ["O", 0.4301, 0.6731, 0.7027], ["Ti", 0.8855, 0.591, 0.7249], ["O", 0.9773, 0.6449, 0.5648], ["Al", 0.2541, 0.1135, 0.2297], ["Al", 0.3147, 0.7816, 0.7246], ["O", 0.2423, 0.2188, 0.1122], ["Al", 0.0953, 0.2769, 0.0704], ["O", 0.6238, 0.9681, 0.3671], ["Al", 0.78, 0.2612, 0.355], ["O", 0.5929, 0.5483, 0.6282], ["O", 0.6048, 0.2235, 0.3619], ["O", 0.0786, 0.4107, 0.6156], ["O", 0.4801, 0.0338, 0.5304], ["Ti", 0.9132, 0.7647, 0.2011], ["O", 0.5851, 0.8567, 0.6816], ["O", 0.7487, 0.7171, 0.2624], ["Ti", 0.5361, 0.4008, 0.3253], ["O", 0.1594, 0.7427, 0.4322], ["O", 0.6634, 0.6349, 0.0744], ["O", 0.7554, 0.213, 0.9431], ["O", 0.1658, 0.9877, 0.1935], ["Ti", 0.8676, 0.7778, 0.5325], ["O", 0.7123, 0.7925, 0.4795], ["O", 0.8289, 0.4638, 0.615], ["Al", 0.0566, 0.3776, 0.7979], ["O", 0.3117, 0.8569, 0.3237], ["O", 0.2238, 0.7669, 0.8614], ["Al", 0.3607, 0.0103, 0.6328], ["O", 0.1947, 0.6699, 0.6672], ["O", 0.1355, 0.4834, 0.3862], ["O", 0.3476, 0.4134, 0.0055], ["Ti", 0.9127, 0.1877, 0.8963], ["O", 0.3789, 0.9435, 0.7812], ["O", 0.5496, 0.8883, 0.9956], ["Ti", 0.5212, 0.0847, 0.3705], ["O", 0.9208, 0.9483, 0.2112]]}, "structure_after_r2scan": {"lattice_angstrom": [[11.026, 0.05, -0.516], [0.05, 10.679, -0.099], [-0.516, -0.099, 11.496]], "sites_fractional": [["Al", 0.1469, 0.8612, 0.3161], ["O", 0.712, 0.4188, 0.3259], ["O", 0.5986, 0.6599, 0.8802], ["Ti", 0.6731, 0.511, 0.9476], ["O", 0.8458, 0.7829, 0.0411], ["Ti", 0.4716, 0.0032, 0.9347], ["O", 0.5079, 0.8162, 0.2099], ["O", 0.5026, 0.7866, 0.4649], ["Ti", 0.8598, 0.0907, 0.566], ["O", 0.5276, 0.4245, 0.4887], ["O", 0.927, 0.3472, 0.3808], ["O", 0.2705, 0.7665, 0.1047], ["O", 0.1998, 0.2131, 0.3534], ["Ti", 0.6771, 0.3906, 0.5927], ["O", 0.7505, 0.4274, 0.0847], ["Al", 0.9096, 0.8469, 0.9054], ["O", 0.3182, 0.8784, 0.5932], ["Ti", 0.2804, 0.288, 0.6852], ["O", 0.2543, 0.1335, 0.5856], ["O", 0.5476, 0.3545, 0.1589], ["Ti", 0.3615, 0.8809, 0.1799], ["O", 0.5634, 0.5854, 0.2986], ["O", 0.7826, 0.2663, 0.5214], ["Ti", 0.717, 0.5529, 0.2141], ["O", 0.4202, 0.1828, 0.7391], ["Al", 0.9926, 0.4567, 0.2925], ["O", 0.3328, 0.9682, 0.0192], ["Al", 0.215, 0.8534, 0.9832], ["O", 0.0514, 0.5199, 0.7917], ["Ti", 0.3892, 0.31, 0.0861], ["O", 0.9173, 0.8152, 0.3731], ["O", 0.0147, 0.3302, 0.9359], ["Ti", 0.9535, 0.3468, 0.5456], ["Al", 0.0238, 0.9938, 0.1043], ["Ti", 0.6244, 0.704, 0.7301], ["O", 0.5685, 0.3876, 0.9085], ["Al", 0.923, 0.9766, 0.3471], ["Al", 0.2138, 0.3744, 0.3059], ["O", 0.8954, 0.5714, 0.2325], ["O", 0.0571, 0.8978, 0.9842], ["O", 0.801, 0.5308, 0.856], ["O", 0.8672, 0.0116, 0.8526], ["Al", 0.445, 0.5429, 0.5985], ["O", 0.7451, 0.8228, 0.8495], ["O", 0.5004, 0.1802, 0.9937], ["Ti", 0.5638, 0.2308, 0.8261], ["Al", 0.3417, 0.7789, 0.4694], ["O", 0.9943, 0.1434, 0.0491], ["O", 0.9362, 0.2376, 0.7461], ["O", 0.2092, 0.2861, 0.8152], ["Al", 0.7122, 0.9665, 0.7709], ["Al", 0.6804, 0.7716, 0.9861], ["O", 0.0635, 0.76, 0.2142], ["Al", 0.1228, 0.667, 0.7914], ["O", 0.9312, 0.933, 0.576], ["O", 0.6051, 0.0624, 0.8353], ["Al", 0.1392, 0.127, 0.4714], ["O", 0.828, 0.0888, 0.4009], ["O", 0.794, 0.7015, 0.6633], ["O", 0.0819, 0.9955, 0.3918], ["O", 0.0091, 0.176, 0.5377], ["Ti", 0.6721, 0.271, 0.0809], ["Ti", 0.5978, 0.7582, 0.3371], ["O", 0.9807, 0.7373, 0.8125], ["O", 0.3352, 0.6117, 0.4932], ["O", 0.756, 0.2062, 0.1994], ["O", 0.6415, 0.2913, 0.7025], ["O", 0.7253, 0.0332, 0.6277], ["Ti", 0.1519, 0.6165, 0.5136], ["Al", 0.6055, 0.9134, 0.5331], ["O", 0.3637, 0.3784, 0.2701], ["O", 0.0832, 0.3781, 0.1936], ["O", 0.3612, 0.4234, 0.6573], ["O", 0.3967, 0.0721, 0.2521], ["O", 0.4482, 0.6818, 0.6987], ["Ti", 0.8866, 0.5847, 0.7436], ["O", 0.9847, 0.6328, 0.5402], ["Al", 0.2472, 0.1236, 0.2308], ["Al", 0.3274, 0.7885, 0.7264], ["O", 0.2341, 0.2215, 0.1096], ["Al", 0.0855, 0.2817, 0.0671], ["O", 0.6126, 0.9679, 0.374], ["Al", 0.7659, 0.2536, 0.3539], ["O", 0.6126, 0.5442, 0.6514], ["O", 0.5947, 0.2319, 0.3657], ["O", 0.1024, 0.3737, 0.622], ["O", 0.4848, 0.0436, 0.5356], ["Ti", 0.9043, 0.7573, 0.2042], ["O", 0.5992, 0.8661, 0.6805], ["O", 0.7376, 0.7254, 0.2588], ["Ti", 0.5322, 0.4121, 0.3277], ["O", 0.1606, 0.7575, 0.4403], ["O", 0.6567, 0.6307, 0.0735], ["O", 0.7509, 0.2292, 0.9352], ["O", 0.1646, 0.9881, 0.1927], ["Ti", 0.8791, 0.7755, 0.5269], ["O", 0.7193, 0.7995, 0.4775], ["O", 0.8466, 0.4537, 0.6288], ["Al", 0.0624, 0.3518, 0.792], ["O", 0.3084, 0.8594, 0.3328], ["O", 0.2372, 0.7676, 0.8567], ["Al", 0.3784, 0.0301, 0.6476], ["O", 0.2014, 0.6729, 0.6664], ["O", 0.1314, 0.4848, 0.3864], ["O", 0.3333, 0.4272, 0.0117], ["Ti", 0.8992, 0.1841, 0.8939], ["O", 0.3897, 0.9434, 0.7909], ["O", 0.5748, 0.8955, 0.0007], ["Ti", 0.5103, 0.09, 0.3821], ["O", 0.9127, 0.9551, 0.1959]]}, "run_times": ["r²SCAN and HSE06 on the channel's crystal in our DFT code (8 atoms): 44 s on 16 vCPUs (Intel Xeon).", "melt, quench and vibrations of the glass with PET-MAD, 6 runs (110 atoms): 818 to 1,363 s each on 4 vCPUs (Intel Xeon).", "r²SCAN relaxation of the glass in our DFT code, 6 runs (110 atoms): 114 to 442 s each on 16 vCPUs (AMD EPYC, Intel Xeon).", "levels of the glass in our DFT code, once with HSE06 and twice with dielectric-dependent PBE0, 6 runs (110 atoms): 258 to 387 s each on 16 vCPUs (AMD EPYC, Intel Xeon).", "melt and quench of the insulator on the channel with PET-MAD, 10 runs (236 atoms): 749 to 1,516 s each on 16 vCPUs (AMD EPYC, Intel Xeon).", "r²SCAN relaxation of the stack in our DFT code, 10 runs (236 atoms): 211 to 772 s each on 16 vCPUs (AMD EPYC, Intel Xeon)."]}